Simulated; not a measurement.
{"formula": "CoGaAlS4", "space_group": "P4_122", "property": "effective masses", "method": {"name": "r²SCAN without spin–orbit coupling or phonons, as the bare bands' conductivity masses, averaged over each edge's carriers at 300 K", "program": "The DFT code and BoltzTraP2 26.3.1"}, "notes": ["A carrier's mass is the harmonic mean over directions.", "The distance to the next band is the least at one k-point, among the states within 0.1 eV of the edge.", "The moments are held in their order, which a real crystal may have lost at 300 K. Another order, even of nearly the same energy, can halve or double a heavy mass.", "Values are capped at 50 mₑ. A heavier mass is only rough, and the interpolation's noise can make it far too light.", "The remaining notes are on the crystal's structure and ground state.", "r²SCAN can choose the wrong magnetic order, or give one to a crystal that really has none."], "caution": "Some of these results are doubtful; see the notes after them.", "structure": {"cell": {"a": 7.082, "c": 9.965}, "sites": [["Co", "4a", 0, 0.2443, 0], ["Ga", "4c", 0.2531, 0.2531, 0.375], ["Al", "4b", 0.5, 0.244, 0], ["S", "8d", 0.0138, 0.2531, 0.7565], ["S", "8d", 0.2529, 0.479, 0.9909]], "relaxed_in": "r²SCAN", "starting_structure": "a calculated one from the Open Quantum Materials Database"}, "values": {"electron_mass_mₑ": 23, "electron_masses_by_direction_mₑ": {"in the ab plane": "over 50", "along c": 9.9}, "electron_density_of_states_mass_mₑ": 19, "effective_density_of_conduction_states_at_300_K_per_cm3": 2.1e+21, "distance_to_the_next_conduction_band_of_its_spin_eV": 0.0, "hole_mass_mₑ": 6.4, "hole_masses_by_direction_mₑ": {"in the ab plane": 8.0, "along c": 4.6}, "hole_density_of_states_mass_mₑ": 6.7, "effective_density_of_valence_states_at_300_K_per_cm3": 4.3e+20, "distance_to_the_next_valence_band_of_its_spin_eV": 0.0}, "ground_state": {"method": "r²SCAN", "program": "dft", "energy_above_hull_meV_per_atom": 45, "magnetic_order": "antiferromagnetic"}, "notes_on_the_results": {"notes": ["Electrons: 65 mₑ in the ab plane and 9.93 along c, with a harmonic mean of 22.8. Their density-of-states mass, with all bands and valleys, is 19.4 mₑ. At the edge's own wavevector, the next band of its spin lies 0.01 eV higher. Among the states within 0.1 eV of the edge, that vertical distance falls to zero.", "The gap of these bands, 1.05 eV, is well under HSE06's, 2.27, but HSE06 can overstate the gaps of such compounds, so either may be the nearer.", "The magnetic cell is twice as large as the crystal's primitive cell. That folds the bands, so the next band can be the same one, brought from another wavevector.", "The remaining notes are on the crystal's structure and ground state.", "Without a U, the gap in r²SCAN of a compound with moments on an open d shell can be several times too narrow."], "on_the_method": {"known_error": "We have no test on magnets or on bands as narrow as its electrons' and holes', whose masses depend strongly on the functional, and whose real carriers often hop as small polarons."}}, "run_times": {"this_property": ["r²SCAN single point with band energies, 9 runs (56 atoms, 36 k-points, spin-polarised): from 36 s (bands at 1 k-point) to 7.9 min (bands at 160 k-points) on 16 vCPUs (AMD EPYC), summing to 40 min.", "BoltzTraP2, band interpolation and Boltzmann transport (56 atoms, 34 bands, 177 irreducible k-points): 8 s on 4 vCPUs (AMD EPYC).", "Together these used 11 vCPU-hours."]}}